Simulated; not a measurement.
{"formula": "Rb2KUCl6", "space_group": "C2/m", "property": "relaxed structure and formation energy", "method": {"name": "r²SCAN+U (U = 1 eV on uranium)", "program": "dft", "known_error": "On oxides and halides of Ce and uranium in our tests, it missed measured formation enthalpies by 0.04 eV per atom on average."}, "notes": ["A learned potential took the relaxation's first steps, and DFT finished it. No distortion of lower symmetry was looked for, except any that an order of spins or orbitals brings, so the crystal may be unstable against one.", "The values with spin–orbit coupling rest on a further run, with no atom moved and the spins started along c. All the others leave it out.", "The hull is built from a list of measured and predicted phases of these elements, in the same method. Most of those were relaxed by a learned potential and then loosely by DFT, which in a few left the potential's cell as it was.", "The energies of the metals with a U, and of O₂, F₂ and Cl₂, each have a shift that is fitted to measured formation enthalpies.", "A label such as Cl1 counts that element's sites, in the structure's order.", "The formation energy is relative to bcc Rb, bcc K, uranium's fitted energy and Cl₂'s fitted energy.", "Our list of phases has no other structure of this formula, so none was compared.", "The moments on uranium are the spins alone, without the orbital moment, which opposes the spin and is usually as large or larger. The real moments on uranium, and their order, may be quite different, or they may vanish.", "Uranium has no stable isotope, so this crystal is radioactive.", "The formation energy isn't corrected for spin–orbit coupling.", "In our tests on UO₂, CeO₂ and CeF₃, the gap in r²SCAN+U was about 1 to 3 eV too narrow (against the measured gaps in Chen and Kaltsoyannis, J. Phys. Chem. C 126, 11426, 2022; Lukens et al., Chemical Science, 2023; and Itoh et al., Journal of Luminescence, 2009).", "With spin–orbit coupling a gap in r²SCAN+U is usually too narrow, so it needn't be nearer the real one than the gap without.", "r²SCAN+U can choose the wrong magnetic order, or give one to a crystal that really has none."], "caution": "Some of these results are doubtful; see the notes after them.", "structure": {"cell": {"a": 13.481, "b": 7.873, "c": 8.018, "beta": 124.2}, "sites": [["Rb", "4i", 0.2468, 0, 0.7249], ["K", "2a", 0, 0, 0], ["U", "2d", 0, 0.5, 0.5], ["Cl", "4i", 0.2688, 0, 0.1546], ["Cl", "8j", 0.0676, 0.2557, 0.3344]], "relaxed_in": "r²SCAN+U (U = 1 eV on uranium)", "before_relaxation": {"source": "a calculated one from the Alexandria database", "space_group": "C2/m", "cell": {"a": 13.665, "b": 8.015, "c": 8.026, "beta": 124.24}, "sites": [["Rb", "4i", 0.2472, 0, 0.7216], ["K", "2a", 0, 0, 0], ["U", "2d", 0, 0.5, 0.5], ["Cl", "4i", 0.272, 0, 0.1567], ["Cl", "8j", 0.0663, 0.2596, 0.3352]]}}, "values": {"formation_energy_eV_per_atom": -2.265, "energy_above_hull_meV_per_atom": 30, "band_gap_eV": 2.35, "gap_is_direct": true, "least_direct_gap_eV": 2.35, "density_g_per_cm3": 3.12, "volume_Å3_per_atom": 35.2, "magnetic_order": "ferromagnetic", "kind_of_order_is_decided_in_this_method": false, "net_moment_μB_per_formula_unit": 3.0, "band_gap_with_spin_orbit_eV": 2.09, "dimensions_of_bonding": 3, "is_polar": false, "nearest_neighbours_Å": {"U–Cl": 2.77, "K–Cl": 3.05, "Rb–Cl": 3.29}, "neighbours": {"Rb": "7 Cl (5 at 3.29 to 3.40 and 2 at 4.09 Å) [2 more Cl at 4.47 Å]", "K": "6 Cl (4 at 3.05 and 2 at 3.10 Å) [KCl₆ octahedron, angles 82 to 98°]", "U": "6 Cl at 2.77 Å [UCl₆ octahedron]", "Cl1": "1 U at 2.77 Å, 1 K at 3.10 Å and 3 Rb (1 at 3.29 and 2 at 4.09 Å)", "Cl2": "1 U at 2.77 Å, 1 K at 3.05 Å and 2 Rb at 3.35 and 3.40 Å"}, "lowest_mixture_of_other_formulas": [{"formula": "Rb2UCl5", "space_group": "Pnma", "share_of_atoms": 0.8, "formation_energy_eV_per_atom": -2.313, "structure_is_from": "the Materials Project"}, {"formula": "KCl", "space_group": "Fm-3m", "share_of_atoms": 0.2, "formation_energy_eV_per_atom": -2.226, "structure_is_from": "the Materials Project"}], "energy_above_that_mixture_meV_per_atom": 30}, "notes_on_the_results": {"notes": ["The magnetic order is undecided, since the lowest states are too close to rank with confidence. The spins lie 7.8 Å or more apart and hardly couple, so they would be paramagnetic at all but the lowest temperatures.", "Occupations of the f shells' natural orbitals, out of 1 for each spin, with U = 1 eV on uranium: U, majority 1.00 × 3, 0.04 × 3, 0.00 and minority 0.04 × 3, 0.01 × 3, 0.00. These 5f orbitals are found without spin–orbit coupling, which would mix them, so the real states are combinations of them.", "The electrons with a U may settle in several states, and this is the lowest that a search found in this cell.", "The band gap is direct, at Γ. Both edges of the gap belong to the majority spin. The valence bands are as high at the zone-boundary point k = (0.5, 0.5, −0.5), to within 0.01 eV. Here k is in the reciprocal axes of the conventional cell."]}, "run_times": {"relaxation_and_ground_state": ["The learned potential PET-OMat, first guess at the structure, which DFT may not use (10 atoms): 7 s on 4 vCPUs (Intel Xeon).", "r²SCAN+U single point, 12 runs: from 9 s (10 atoms, 3×3×3 k-mesh, light settings) to 1.7 min (10 atoms, 3×3×3 k-mesh, spin-polarised) on 4 vCPUs (Intel Xeon), summing to 5.0 min.", "r²SCAN+U single point, 3 runs (20 atoms, spin-polarised, light settings): from 13 s (18 k-points) to 18 s (16 k-points) on 16 vCPUs (Intel Xeon), summing to 48 s.", "r²SCAN+U search for the lowest filling of the orbitals, 2 runs (10 atoms, 2×2×2 k-mesh, spin-polarised, light settings): 12 s to 2.0 min each on 4 vCPUs (Intel Xeon).", "r²SCAN+U relaxation, 4 runs (spin-polarised): from 49 s (10 atoms, 120 k-points, 2 steps) to 67 s (20 atoms, 60 k-points, 2 steps) on 16 vCPUs (Intel Xeon), summing to 3.7 min.", "r²SCAN+U single point with band energies, 2 runs (10 atoms, 120 k-points, spin-polarised): 19 s (bands at 22 k-points) and 28 s (bands at 70 k-points) on 16 vCPUs (Intel Xeon).", "r²SCAN+U single point with band energies (10 atoms, 16 k-points, bands at 14 k-points, spin-polarised): 29 s on 4 vCPUs (Intel Xeon).", "r²SCAN+U+SOC single point with band energies, 2 runs (10 atoms, 16 k-points): 38 s (bands at 14 k-points) and 3.0 min (with a search for the band edges over many further k-points) on 16 vCPUs (Intel Xeon).", "Together these used 2.9 vCPU-hours."]}}